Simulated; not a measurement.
{"series": "Responses to fields and strains: HfO2 with 1 X on cation sites and 1 anion vacancy, in a cell of 32 formula units, as a (001) film at 0% strain", "what_changes": "the element X", "about": "These values are gathered from the members' own records, and the series may have further members that aren't given here. A pair of members is compared in the methods that have both. The methods disagree on it if two put it in opposite orders, each by more than any stated margin, and it's otherwise too close to tell if one is within that margin. Signs are counted likewise. A percentage is null where the mean size is within the margin. Agreement between methods doesn't show that they're right.", "quantities": [{"quantity": "the polar phase's static permittivity normal to the film", "methods_and_checks": ["DFT, for one domain at 0 K, from structures that the learned potential PET-MAD proposed. Each functional has its own relaxations. Against measurements, the static permittivity of stress-free cells in r²SCAN+rVV10 had errors of −31 to +145% (8 values) in HfO2 and its alloys and −11 to +27% (6 values) in ZrO2 and its alloys."], "members": [{"member": "Sr", "r²SCAN+rVV10": 22.0, "r²SCAN": 22.7, "PBEsol": 22.9, "LDA": 21.6}, {"member": "Mg", "r²SCAN+rVV10": 21.6, "r²SCAN": 22.3, "PBEsol": 22.5, "LDA": 21.3}, {"member": "Ca", "r²SCAN+rVV10": 21.7, "r²SCAN": 22.4, "PBEsol": 22.7, "LDA": 21.4}, {"member": "Ba", "r²SCAN+rVV10": 22.2, "r²SCAN": 23.0, "PBEsol": 23.2, "LDA": 21.9}, {"member": "Be", "r²SCAN+rVV10": 21.8, "r²SCAN": 22.7, "PBEsol": 23.1, "LDA": 21.8}], "agreement": {"margin": 0.2, "all methods": {"on_each_member's_sign": {"agree": 5, "disagree": 0}, "on_each_pair's_order": {"agree": 3, "disagree": 0, "too_close_to_tell": 7}}, "r²SCAN against r²SCAN+rVV10": {"on_each_member's_sign": {"agree": 5, "disagree": 0}, "on_each_pair's_order": {"agree": 5, "disagree": 0, "too_close_to_tell": 5}, "mean_difference": 0.76, "mean_absolute_difference_as_percent_of_the_mean_size": 3.5, "mean_absolute_difference_in_changes_between_members_as_percent_of_their_mean_size": 33.3}, "PBEsol against r²SCAN+rVV10": {"on_each_member's_sign": {"agree": 5, "disagree": 0}, "on_each_pair's_order": {"agree": 3, "disagree": 0, "too_close_to_tell": 7}, "mean_difference": 1.02, "mean_absolute_difference_as_percent_of_the_mean_size": 4.7, "mean_absolute_difference_in_changes_between_members_as_percent_of_their_mean_size": 60.0}, "LDA against r²SCAN+rVV10": {"on_each_member's_sign": {"agree": 5, "disagree": 0}, "on_each_pair's_order": {"agree": 3, "disagree": 0, "too_close_to_tell": 7}, "mean_difference": -0.26, "mean_absolute_difference_as_percent_of_the_mean_size": 1.2, "mean_absolute_difference_in_changes_between_members_as_percent_of_their_mean_size": 53.3}}}, {"quantity": "the polar phase's e33, in C/m²", "methods_and_checks": ["DFT, for one domain at 0 K, from structures that the learned potential PET-MAD proposed. Each functional has its own relaxations. Signs are for an axis along the polarisation, as counted from the fluorite structure. This quantity wasn't checked against measurements in HfO2 or ZrO2."], "members": [{"member": "Sr", "r²SCAN+rVV10": -1.39, "r²SCAN": -1.27, "PBEsol": -1.32, "LDA": -1.46}, {"member": "Mg", "r²SCAN+rVV10": -1.25, "r²SCAN": -1.15, "PBEsol": -1.2, "LDA": -1.33}, {"member": "Ca", "r²SCAN+rVV10": -1.3, "r²SCAN": -1.17, "PBEsol": -1.22, "LDA": -1.36}, {"member": "Ba", "r²SCAN+rVV10": -1.41, "r²SCAN": -1.29, "PBEsol": -1.35, "LDA": -1.51}, {"member": "Be", "r²SCAN": -1.57, "LDA": -1.77}]}, {"quantity": "the polar phase's d33 with its plane clamped, in pm/V", "methods_and_checks": ["DFT, for one domain at 0 K, from structures that the learned potential PET-MAD proposed. Each functional has its own relaxations. Signs are for an axis along the polarisation, as counted from the fluorite structure. This quantity wasn't checked against measurements in HfO2 or ZrO2."], "members": [{"member": "Sr", "r²SCAN+rVV10": -3.59, "r²SCAN": -3.25, "PBEsol": -3.55, "LDA": -3.82}, {"member": "Mg", "r²SCAN+rVV10": -3.1, "r²SCAN": -2.87, "PBEsol": -3.11, "LDA": -3.32}, {"member": "Ca", "r²SCAN+rVV10": -3.26, "r²SCAN": -2.94, "PBEsol": -3.21, "LDA": -3.44}, {"member": "Ba", "r²SCAN+rVV10": -3.71, "r²SCAN": -3.37, "PBEsol": -3.7, "LDA": -4.02}, {"member": "Be", "r²SCAN": -4.21, "PBEsol": -4.62, "LDA": -4.83}]}, {"quantity": "the monoclinic phase's static permittivity normal to the film, with its long axis (when stress-free) along the film's normal and its twofold axis in the film's plane", "methods_and_checks": ["DFT, for one domain at 0 K, from structures that the learned potential PET-MAD proposed. Each functional has its own relaxations. Against measurements, the static permittivity of stress-free cells in r²SCAN+rVV10 had errors of −31 to +145% (8 values) in HfO2 and its alloys and −11 to +27% (6 values) in ZrO2 and its alloys."], "members": [{"member": "Sr", "r²SCAN+rVV10": 14.9, "r²SCAN": 15.3, "PBEsol": 15.6, "LDA": 14.7}, {"member": "Mg", "r²SCAN+rVV10": 14.5, "r²SCAN": 14.9, "PBEsol": 15.2, "LDA": 14.4}, {"member": "Ca", "r²SCAN+rVV10": 14.6, "r²SCAN": 15.0, "PBEsol": 15.3, "LDA": 14.5}, {"member": "Ba", "r²SCAN+rVV10": 15.1, "r²SCAN": 15.6, "PBEsol": 15.8, "LDA": 15.0}, {"member": "Be", "r²SCAN+rVV10": 14.5, "r²SCAN": 14.8, "PBEsol": 15.1, "LDA": 14.4}], "agreement": {"margin": 0.2, "all methods": {"on_each_member's_sign": {"agree": 5, "disagree": 0}, "on_each_pair's_order": {"agree": 5, "disagree": 0, "too_close_to_tell": 5}}, "r²SCAN against r²SCAN+rVV10": {"on_each_member's_sign": {"agree": 5, "disagree": 0}, "on_each_pair's_order": {"agree": 6, "disagree": 0, "too_close_to_tell": 4}, "mean_difference": 0.4, "mean_absolute_difference_as_percent_of_the_mean_size": 2.7, "mean_absolute_difference_in_changes_between_members_as_percent_of_their_mean_size": 25.0}, "PBEsol against r²SCAN+rVV10": {"on_each_member's_sign": {"agree": 5, "disagree": 0}, "on_each_pair's_order": {"agree": 6, "disagree": 0, "too_close_to_tell": 4}, "mean_difference": 0.68, "mean_absolute_difference_as_percent_of_the_mean_size": 4.6, "mean_absolute_difference_in_changes_between_members_as_percent_of_their_mean_size": 12.5}, "LDA against r²SCAN+rVV10": {"on_each_member's_sign": {"agree": 5, "disagree": 0}, "on_each_pair's_order": {"agree": 5, "disagree": 0, "too_close_to_tell": 5}, "mean_difference": -0.12, "mean_absolute_difference_as_percent_of_the_mean_size": 0.8, "mean_absolute_difference_in_changes_between_members_as_percent_of_their_mean_size": 12.5}}}, {"quantity": "the tetragonal phase's static permittivity normal to the film, with its fourfold axis in the film's plane", "methods_and_checks": ["DFT, for one domain at 0 K, from structures that the learned potential PET-MAD proposed. Each functional has its own relaxations. Against measurements, the static permittivity of stress-free cells in r²SCAN+rVV10 had errors of −31 to +145% (8 values) in HfO2 and its alloys and −11 to +27% (6 values) in ZrO2 and its alloys."], "members": [{"member": "Mg", "note": "In every method the tetragonal cell has distorted with the cell's own period, and only 15 to 48% of the Hf and Zr that could have eight bonds keep them. That can halve its permittivity. The tetragonal phase's atoms moved further after its cell was relaxed, which leaves a stress of 0.4 GPa in r²SCAN+rVV10.", "r²SCAN+rVV10": 46.7, "r²SCAN": 32.8, "PBEsol": 34.2, "LDA": 38.8}, {"member": "Ca", "note": "In r²SCAN the tetragonal cell has distorted with the cell's own period, and only 44% of the Hf and Zr that could have eight bonds keep them. That can halve its permittivity. The other methods are in a less distorted form. The tetragonal phase's ions don't respond linearly to fields of ±1 MV/cm in r²SCAN+rVV10, so its linear values may hold only for much smaller ones. The tetragonal phase's atoms moved further after its cell was relaxed, which leaves a stress of 0.4 GPa in r²SCAN.", "r²SCAN+rVV10": 233.4, "r²SCAN": 56.6, "PBEsol": 196.6, "LDA": 100.8}, {"member": "Ba", "note": "In every method the tetragonal cell has distorted with the cell's own period, and only 29 to 44% of the Hf and Zr that could have eight bonds keep them. That can halve its permittivity.", "r²SCAN+rVV10": 32.6, "r²SCAN": 34.6, "PBEsol": 34.8, "LDA": 32.5}, {"member": "Be", "note": "In every method the tetragonal cell has distorted with the cell's own period, and only 37 to 44% of the Hf and Zr that could have eight bonds keep them. That can halve its permittivity.", "r²SCAN+rVV10": 34.8, "r²SCAN": 37.1, "PBEsol": 37.2, "LDA": 34.3}], "agreement": {"margin": 0.6, "all methods": {"on_each_member's_sign": {"agree": 4, "disagree": 0}, "on_each_pair's_order": {"agree": 4, "disagree": 2}}, "r²SCAN against r²SCAN+rVV10": {"on_each_member's_sign": {"agree": 4, "disagree": 0}, "on_each_pair's_order": {"agree": 4, "disagree": 2}, "mean_difference": -46.6, "mean_absolute_difference_as_percent_of_the_mean_size": 56.1, "mean_absolute_difference_in_changes_between_members_as_percent_of_their_mean_size": 90.1}, "PBEsol against r²SCAN+rVV10": {"on_each_member's_sign": {"agree": 4, "disagree": 0}, "on_each_pair's_order": {"agree": 4, "disagree": 1, "too_close_to_tell": 1}, "mean_difference": -11.2, "mean_absolute_difference_as_percent_of_the_mean_size": 15.5, "mean_absolute_difference_in_changes_between_members_as_percent_of_their_mean_size": 21.5}, "LDA against r²SCAN+rVV10": {"on_each_member's_sign": {"agree": 4, "disagree": 0}, "on_each_pair's_order": {"agree": 6, "disagree": 0}, "mean_difference": -35.3, "mean_absolute_difference_as_percent_of_the_mean_size": 40.6, "mean_absolute_difference_in_changes_between_members_as_percent_of_their_mean_size": 65.9}}}]}